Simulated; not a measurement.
{"series": "the reactions of one O vacancy (at O75, a vacancy of O) in a stack of amorphous Al₂O₃ on amorphous InGaZnO₄, by the reagent", "what_changes": "the reagent", "about": "These values are gathered from the members' own records, and the series may have further members that aren't given here. A pair of members is compared in the methods that have both. The methods disagree on it if two put it in opposite orders, each by more than any stated margin, and it's otherwise too close to tell if one is within that margin. Signs are counted likewise. A percentage is null where the mean size is within the margin. Agreement between methods doesn't show that they're right.", "quantities": [{"quantity": "the barrier from the start, in eV", "methods_and_checks": [{"for": ["H that leaves", "a proton that strips its H"], "about": "Plane-wave PAW DFT, with waves that fade out about a cutoff of 510 eV and end at 561, the one k-point (¼, ¼, ¼) and 0.01 eV of Gaussian smearing. A learned potential proposed each route, and r²SCAN and HSE06 each relaxed its ends and its elastic band, unless a member's note says otherwise. The other hybrids are single points on HSE06's path, and the other functionals on r²SCAN's. Each member has its own lowest route, so the partner atoms can differ, as well as what the series changes. A route has a start and an end. Each is this route's own local minimum, with the reactants or the products side by side, and their lowest form can lie well under it. Against 10 measured activation energies of H₂'s reaction with dangling bonds and of the H's loss, with zero-point terms, HSE06 was 0.35 eV off on average (16% of their size). That missed our marks, but beat predicting no change between like cases. The others' mean misses were: HISS 0.36 eV (17%), r²SCAN 0.39 eV (18%). At the Si and Ge of a channel, its barriers counted from H₂ in the gas were on average 0.33 eV too low (21%), and its energies to free an H atom 0.48 eV too high (18%). Some of the measured barriers count from H₂ dissolved in the oxide, which could move that first error by 0.1 eV (6%) either way. Those are all in Si, SiGe, SiC or SiO₂, and no other material's, passivant's or step's energy was checked."}, {"for": ["H₂"], "about": "Plane-wave PAW DFT, with waves that fade out about a cutoff of 510 eV and end at 561, the one k-point (¼, ¼, ¼) and 0.01 eV of Gaussian smearing. A learned potential proposed each route, and r²SCAN and HSE06 each relaxed its ends and its elastic band, unless a member's note says otherwise. The other hybrids are single points on HSE06's path, and the other functionals on r²SCAN's. Each member has its own lowest route, so the partner atoms can differ, as well as what the series changes. A route has a start and an end. Each is this route's own local minimum, with the reactants or the products side by side, and their lowest form can lie well under it. A site alone was relaxed once from the clean stack's structure, with no search for lower forms. Against 10 measured activation energies of H₂'s reaction with dangling bonds and of the H's loss, with zero-point terms, HSE06 was 0.35 eV off on average (16% of their size). That missed our marks, but beat predicting no change between like cases. The others' mean misses were: HISS 0.36 eV (17%), r²SCAN 0.39 eV (18%). At the Si and Ge of a channel, its barriers counted from H₂ in the gas were on average 0.33 eV too low (21%), and its energies to free an H atom 0.48 eV too high (18%). Some of the measured barriers count from H₂ dissolved in the oxide, which could move that first error by 0.1 eV (6%) either way. Those are all in Si, SiGe, SiC or SiO₂, and no other material's, passivant's or step's energy was checked."}], "members": [{"member": "H that leaves", "note": "The step is H in the O vacancy → the vacancy + H on a nearby anion, in a cell of charge +1. In HSE06 the program warned that an end may lie above its minimum, which would make the barrier from it too low. In HSE06 and r²SCAN an atom over 5 Å away moves by over 0.4 Å between the ends, so the energies may include a change in the stack itself. In HSE06 the path dips at least 0.07 eV under its start on that side of the top, so the barrier from that dip is higher. The two paths differ in whether Ga17–O238, In23–O232, Zn60–O129 and In33–O242 change, so some of the functionals' spread may come from that.", "HSE06": 0.96, "HISS": 1.22, "r²SCAN": 0.89}, {"member": "H₂", "note": "The step is the O vacancy + H₂ → 2 H on its cations. In HSE06 and r²SCAN the program warned that an end may lie above its minimum, which would make the barrier from it too low. In HSE06 the path passes a well of at least 0.30 eV, so it is more than one step, and only one of its tops was climbed. In r²SCAN the path passes a well of at least 0.29 eV, so it is more than one step, and only one of its tops was climbed. In r²SCAN the path dips at least 0.08 eV under its end on that side of the top, so the barrier from that dip is higher. The two paths differ in whether O82–Al176, In33–H271, In36–O70 and O82–Al149 change, so some of the functionals' spread may come from that.", "HSE06": 1.59, "HISS": 1.72, "r²SCAN": 1.49, "r²SCAN+rVV10": 1.5, "RPBE": 1.5}, {"member": "a proton that strips its H", "note": "The step is H in the O vacancy + H on a nearby anion → the vacancy + H₂, in a cell of charge +2. In HSE06 an atom over 5 Å away moves by over 0.4 Å between the ends, so the energies may include a change in the stack itself. The two paths differ in whether Ga17–O238, In31–O206 and In40–O103 change, so some of the functionals' spread may come from that.", "HSE06": 0.55, "HISS": 0.63, "r²SCAN": 0.42}], "agreement": {"margin": 0.05, "all methods": {"on_each_member's_sign": {"agree": 3, "disagree": 0}, "on_each_pair's_order": {"agree": 3, "disagree": 0}}, "HISS against HSE06": {"on_each_member's_sign": {"agree": 3, "disagree": 0}, "on_each_pair's_order": {"agree": 3, "disagree": 0}, "mean_difference": 0.157, "mean_absolute_difference_as_percent_of_the_mean_size": 15.2, "mean_absolute_difference_in_changes_between_members_as_percent_of_their_mean_size": 17.3}, "r²SCAN against HSE06": {"on_each_member's_sign": {"agree": 3, "disagree": 0}, "on_each_pair's_order": {"agree": 3, "disagree": 0}, "mean_difference": -0.1, "mean_absolute_difference_as_percent_of_the_mean_size": 9.7, "mean_absolute_difference_in_changes_between_members_as_percent_of_their_mean_size": 5.8}}}, {"quantity": "the reverse barrier, in eV", "methods_and_checks": [{"for": ["H₂"], "about": "Plane-wave PAW DFT, with waves that fade out about a cutoff of 510 eV and end at 561, the one k-point (¼, ¼, ¼) and 0.01 eV of Gaussian smearing. A learned potential proposed each route, and r²SCAN and HSE06 each relaxed its ends and its elastic band, unless a member's note says otherwise. The other hybrids are single points on HSE06's path, and the other functionals on r²SCAN's. Each member has its own lowest route, so the partner atoms can differ, as well as what the series changes. A route has a start and an end. Each is this route's own local minimum, with the reactants or the products side by side, and their lowest form can lie well under it. A site alone was relaxed once from the clean stack's structure, with no search for lower forms. Against 10 measured activation energies of H₂'s reaction with dangling bonds and of the H's loss, with zero-point terms, HSE06 was 0.35 eV off on average (16% of their size). That missed our marks, but beat predicting no change between like cases. The others' mean misses were: HISS 0.36 eV (17%), r²SCAN 0.39 eV (18%). At the Si and Ge of a channel, its barriers counted from H₂ in the gas were on average 0.33 eV too low (21%), and its energies to free an H atom 0.48 eV too high (18%). Some of the measured barriers count from H₂ dissolved in the oxide, which could move that first error by 0.1 eV (6%) either way. Those are all in Si, SiGe, SiC or SiO₂, and no other material's, passivant's or step's energy was checked."}, {"for": ["a proton that strips its H"], "about": "Plane-wave PAW DFT, with waves that fade out about a cutoff of 510 eV and end at 561, the one k-point (¼, ¼, ¼) and 0.01 eV of Gaussian smearing. A learned potential proposed each route, and r²SCAN and HSE06 each relaxed its ends and its elastic band, unless a member's note says otherwise. The other hybrids are single points on HSE06's path, and the other functionals on r²SCAN's. Each member has its own lowest route, so the partner atoms can differ, as well as what the series changes. A route has a start and an end. Each is this route's own local minimum, with the reactants or the products side by side, and their lowest form can lie well under it. Against 10 measured activation energies of H₂'s reaction with dangling bonds and of the H's loss, with zero-point terms, HSE06 was 0.35 eV off on average (16% of their size). That missed our marks, but beat predicting no change between like cases. The others' mean misses were: HISS 0.36 eV (17%), r²SCAN 0.39 eV (18%). At the Si and Ge of a channel, its barriers counted from H₂ in the gas were on average 0.33 eV too low (21%), and its energies to free an H atom 0.48 eV too high (18%). Some of the measured barriers count from H₂ dissolved in the oxide, which could move that first error by 0.1 eV (6%) either way. Those are all in Si, SiGe, SiC or SiO₂, and no other material's, passivant's or step's energy was checked."}], "members": [{"member": "H₂", "note": "The step is the O vacancy + H₂ → 2 H on its cations. In HSE06 and r²SCAN the program warned that an end may lie above its minimum, which would make the barrier from it too low. In HSE06 the path passes a well of at least 0.30 eV, so it is more than one step, and only one of its tops was climbed. In r²SCAN the path passes a well of at least 0.29 eV, so it is more than one step, and only one of its tops was climbed. In r²SCAN the path dips at least 0.08 eV under its end on that side of the top, so the barrier from that dip is higher. The two paths differ in whether O82–Al176, In33–H271, In36–O70 and O82–Al149 change, so some of the functionals' spread may come from that.", "HSE06": 1.05, "HISS": 1.33, "r²SCAN": 0.89, "r²SCAN+rVV10": 0.86, "RPBE": 0.55}, {"member": "a proton that strips its H", "note": "The step is H in the O vacancy + H on a nearby anion → the vacancy + H₂, in a cell of charge +2. In HSE06 an atom over 5 Å away moves by over 0.4 Å between the ends, so the energies may include a change in the stack itself. The two paths differ in whether Ga17–O238, In31–O206 and In40–O103 change, so some of the functionals' spread may come from that.", "HSE06": 0.44, "HISS": 0.46, "r²SCAN": 0.48}], "agreement": {"margin": 0.05, "all methods": {"on_each_member's_sign": {"agree": 2, "disagree": 0}, "on_each_pair's_order": {"agree": 1, "disagree": 0}}, "HISS against HSE06": {"on_each_member's_sign": {"agree": 2, "disagree": 0}, "on_each_pair's_order": {"agree": 1, "disagree": 0}, "mean_difference": 0.15, "mean_absolute_difference_as_percent_of_the_mean_size": 20.1, "mean_absolute_difference_in_changes_between_members_as_percent_of_their_mean_size": 42.6}, "r²SCAN against HSE06": {"on_each_member's_sign": {"agree": 2, "disagree": 0}, "on_each_pair's_order": {"agree": 1, "disagree": 0}, "mean_difference": -0.06, "mean_absolute_difference_as_percent_of_the_mean_size": 13.4, "mean_absolute_difference_in_changes_between_members_as_percent_of_their_mean_size": 32.8}}}, {"quantity": "the reaction energy, in eV", "methods_and_checks": [{"for": ["H₂"], "about": "Plane-wave PAW DFT, with waves that fade out about a cutoff of 510 eV and end at 561, the one k-point (¼, ¼, ¼) and 0.01 eV of Gaussian smearing. A learned potential proposed each route, and r²SCAN and HSE06 each relaxed its ends and its elastic band, unless a member's note says otherwise. The other hybrids are single points on HSE06's path, and the other functionals on r²SCAN's. Each member has its own lowest route, so the partner atoms can differ, as well as what the series changes. A route has a start and an end. Each is this route's own local minimum, with the reactants or the products side by side, and their lowest form can lie well under it. A site alone was relaxed once from the clean stack's structure, with no search for lower forms. Against 10 measured activation energies of H₂'s reaction with dangling bonds and of the H's loss, with zero-point terms, HSE06 was 0.35 eV off on average (16% of their size). That missed our marks, but beat predicting no change between like cases. The others' mean misses were: HISS 0.36 eV (17%), r²SCAN 0.39 eV (18%). At the Si and Ge of a channel, its barriers counted from H₂ in the gas were on average 0.33 eV too low (21%), and its energies to free an H atom 0.48 eV too high (18%). Some of the measured barriers count from H₂ dissolved in the oxide, which could move that first error by 0.1 eV (6%) either way. Those are all in Si, SiGe, SiC or SiO₂, and no other material's, passivant's or step's energy was checked."}, {"for": ["a proton that strips its H"], "about": "Plane-wave PAW DFT, with waves that fade out about a cutoff of 510 eV and end at 561, the one k-point (¼, ¼, ¼) and 0.01 eV of Gaussian smearing. A learned potential proposed each route, and r²SCAN and HSE06 each relaxed its ends and its elastic band, unless a member's note says otherwise. The other hybrids are single points on HSE06's path, and the other functionals on r²SCAN's. Each member has its own lowest route, so the partner atoms can differ, as well as what the series changes. A route has a start and an end. Each is this route's own local minimum, with the reactants or the products side by side, and their lowest form can lie well under it. Against 10 measured activation energies of H₂'s reaction with dangling bonds and of the H's loss, with zero-point terms, HSE06 was 0.35 eV off on average (16% of their size). That missed our marks, but beat predicting no change between like cases. The others' mean misses were: HISS 0.36 eV (17%), r²SCAN 0.39 eV (18%). At the Si and Ge of a channel, its barriers counted from H₂ in the gas were on average 0.33 eV too low (21%), and its energies to free an H atom 0.48 eV too high (18%). Some of the measured barriers count from H₂ dissolved in the oxide, which could move that first error by 0.1 eV (6%) either way. Those are all in Si, SiGe, SiC or SiO₂, and no other material's, passivant's or step's energy was checked."}], "members": [{"member": "H₂", "note": "The step is the O vacancy + H₂ → 2 H on its cations. In HSE06 and r²SCAN the program warned that an end may lie above its minimum, which would make the barrier from it too low. In HSE06 the path passes a well of at least 0.30 eV, so it is more than one step, and only one of its tops was climbed. In r²SCAN the path passes a well of at least 0.29 eV, so it is more than one step, and only one of its tops was climbed. In r²SCAN the path dips at least 0.08 eV under its end on that side of the top, so the barrier from that dip is higher. The two paths differ in whether O82–Al176, In33–H271, In36–O70 and O82–Al149 change, so some of the functionals' spread may come from that.", "HSE06": 0.54, "HISS": 0.39, "r²SCAN": 0.6, "r²SCAN+rVV10": 0.64, "RPBE": 0.95}, {"member": "a proton that strips its H", "note": "The step is H in the O vacancy + H on a nearby anion → the vacancy + H₂, in a cell of charge +2. In HSE06 an atom over 5 Å away moves by over 0.4 Å between the ends, so the energies may include a change in the stack itself. The two paths differ in whether Ga17–O238, In31–O206 and In40–O103 change, so some of the functionals' spread may come from that.", "r²SCAN": -0.06}]}]}